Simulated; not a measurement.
{"formula": "Ti2N", "space_group": "P4_2/mnm", "property": "orbital make-up of the electronic states", "method": {"name": "r²SCAN, with Löwdin's projections of the states", "program": "our DFT code", "known_error": "In our tests on 61 crystals, our DFT code and VASP agreed within 0.05 eV on a centre and 1 point on a share nine times in ten, but another choice of orbitals often changes a share by 10 to 60% of itself, and typically moves a centre by 0.1 eV, or by 0.3 for an early metal's d and 0.7 for a metal's p."}, "notes": ["Our DFT code projects the states on free atoms' orbitals, made orthogonal by Löwdin's method, and our own script averages over energy, so counts and shares are approximate.", "A shell's centre is the mean energy of the middle 80% of its filled states, over all its element's atoms, and its marks are the means around their 10% and 90% points. Its count includes its share of the bonds, so a formally empty shell has one too.", "What a shell has below the lowest energy that is counted, as in the 2s bands of N, O and F, is left out, so its count can be short.", "Energies are from the Fermi level, and states are counted down to −12 eV. A shell may have gaps between its marks, so its centre is a mean and needn't be a level. Weight in a distant band can pull a mark far out, and the centre too.", "Densities of states are of both spins, and are converged to about 5%, except beside narrow peaks and in dips. Those at the Fermi level are averaged over about 0.1 eV, so beside a steep edge they take in its tail.", "The rest of the states lies in shells that aren't named, such as most elements' outer s, or in no orbital, as between the atoms. Most metals' empty p shells aren't projected on, so their neighbours' counts and shares take in part of that weight."], "structure": {"cell": {"a": 4.936, "c": 3.022}, "sites": [["Ti", "4f", 0.2968, 0.2968, 0], ["N", "2a", 0, 0, 0]], "relaxed_in": "r²SCAN", "starting_structure": "a measured one from the Crystallography Open Database"}, "values": {"filled_shells": {"Ti 3d": {"electrons_per_atom": 2.8, "centre_eV": -2.08, "lower_mark_eV": -5.8, "upper_mark_eV": -0.4}, "N 2p": {"electrons_per_atom": 4.1, "centre_eV": -5.36, "lower_mark_eV": -6.4, "upper_mark_eV": -4.3}}, "states_at_the_fermi_level_per_eV_per_atom": 0.45, "mean_states_per_eV_per_atom_in_ranges_from_the_fermi_level": {"−1.5 to 0 eV": 0.73, "−0.3 to 0 eV": 0.45, "0 to 0.3 eV": 0.44, "0 to 1.5 eV": 0.67}, "shares_at_the_fermi_level_percent": {"Ti 3d": 91, "N 2p": 4, "the rest": 6}, "states_at_the_fermi_level_per_eV_per_atom_of_its_element": {"Ti 3d": 0.62, "N 2p": 0.053}}, "ground_state": {"method": "r²SCAN", "program": "our DFT code", "energy_above_hull_meV_per_atom": 0, "magnetic_order": "none"}, "notes_on_the_results": {"notes": ["Within 1.5 eV of the Fermi level the density of states, per eV and atom and averaged over about 0.1 eV, is highest (1.41) at −1.25 eV. It stays above half of that from −1.78 to −0.98 eV. Within 1.5 eV of the Fermi level it is lowest (0.40) at +0.25 eV."]}, "run_times": {"this_property": ["Our DFT code, r²SCAN single point with density of states (6 atoms, 588 k-points, 3,718-point k-mesh for the density of states): 14 s on 4 vCPUs (AMD EPYC)."]}}